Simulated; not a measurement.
{"material": "amorphous SiO₂/largely crystalline HfO₂ with an oxide layer of 50% Dy and 50% Ra, at 3.6×10¹⁴ cations/cm²", "family": "thinner and thicker dipole layers between amorphous silica and largely crystalline hafnia", "design": {"dopant": "Ra", "codopant": "Dy", "share": 50, "cations": 4}, "added_cations_1e14_per_cm2": {"Dy": 1.81, "Ra": 1.81}, "method": "Learned potentials made this structure. NEP89 quenched the two films, and PET-MAD relaxed them, and then, with every mass set to 25 u, melted the middle of the stack at 5000 K, held it at 3200 K for 4.5 ps, cooled it to 1400 K in 9 ps and then to 100 K, and relaxed it. r²SCAN in our DFT code at 500 eV (PAW, Γ point, dipole correction) then relaxed it for up to 12 steps, towards 0.12 eV/Å. Atoms tagged 0 stayed where the potentials put them, and those tagged 2 moved as one body. The undoped stacks' and crystalline oxides' values were calculated beforehand in our DFT code, with the same PAW files. A threshold shift is the vacuum step of a blank, which is the same stack with a layer of HfO₂, less this stack's. The learned potential is poor for open 4f shells, so it melted Y in place of Dy, and only the DFT relaxation tells the two apart. There Dy is trivalent, with its 4f electrons held in the core, so their levels are left out of the gap. The blank's layer has as many cations as this one. What HSE06 adds to the blank is taken from a blank with eight. No cell was tested for whether bonds still join the silica to the hafnia.", "check_against_measurements": "At this dose the method failed its check. With La, Al and Y, mean shifts from the blank were 0.165 V off, where predicting no shift gives 0.166, though the three came out in the measured order. From the stack with no layer, which wasn't the check's zero, they were 0.05 V off. The measured values were interpolated or scaled from other doses, and the other elements and quantities are unchecked at this one. Measured with Dy alone, in other stacks: about −0.25 V from a 1 nm cap, of which an unknown share reached the interface (Van Elshocht et al., Journal of Vacuum Science and Technology B 27, 209, 2009). No measured shift was compared for Ra.", "limits": "There is no silicon channel, gate metal or fixed charge, and the layer was put at the interface by hand. The potentials have no explicit long-range electrostatics. PET-MAD's energies favour large dipoles more than r²SCAN's do, so it probably exaggerates differences between layers. The slab's free faces can set its gap. The melt's height is fixed by an assumed volume for each oxide, which the added thickness mostly repeats.", "note": "This is one small glass. Its step scatters from glass to glass by 0.6 to 1.2 V, depending on the layer, so only the mean of many is a prediction. A state's shares are as our DFT code divides it among the atoms, and another division would give other shares.", "caution": "Some of these results are doubtful; see the notes after them.", "zero_of_the_shifts": "The blank only adds HfO₂ to HfO₂, which should shift nothing, yet its vacuum step lies 0.21 ± 0.05 V from that of the stack with no layer, for an unknown cause. So the zero of these shifts is unsure by about that much, and those from the blank were mostly more negative than the measured ones.", "threshold_shift_of_all_cells_V": {"mean": -0.518, "standard_error": 0.079, "cells": 128, "mean_from_the_stack_with_no_layer": -0.305}, "r2SCAN": {"vacuum_step_hafnia_less_silica_eV": -1.081, "slab_gap_eV": 3.645, "highest_filled_state_shares": {"O": 0.95, "Si": 0.03, "Hf": 0.0, "Ra": 0.0, "Dy": 0.03}, "lowest_empty_state_shares": {"O": 0.6, "Si": 0.12, "Hf": 0.14, "Ra": 0.07, "Dy": 0.08}, "threshold_shift_V": 0.273, "largest_force_left_eV_per_angstrom": 0.596, "dopants": {"Dy": {"effective_coordination_number": 4.19, "oxygen_bond_angstrom": 2.227, "share_of_its_oxygens_on_Si": 0.86, "share_of_its_oxygens_on_Hf": 0.29}, "Ra": {"effective_coordination_number": 5.68, "oxygen_bond_angstrom": 2.873, "share_of_its_oxygens_on_Si": 0.5, "share_of_its_oxygens_on_Hf": 0.79}}, "Si_O_Si_bridges": 40, "oxygens_on_one_Si": 16, "O_O_bonds": 0}, "HSE06_on_that_structure": {"vacuum_step_hafnia_less_silica_eV": -1.175, "slab_gap_eV": 4.641}, "structure_from_the_learned_potentials": {"cell_angstrom": [10.5, 10.5, 28.0], "elements": "O Si Si O O Si Si O O Si O O Si O O O O O Si O O O O O O O O O Si O O Si O O O Si Si O O O Si O O O Si O O Si O O Si Si Si O Si O O O O Si O O Si Si Si O Si Si O O O O Hf Hf O Hf Hf O O O Hf Hf O O O O O O O O O O Hf O O O Hf Hf Hf O O O O O O Hf O Hf O O O O O O O O O Hf Hf Hf O O O Hf O O O Hf O O Hf Hf Hf O O Hf O O Hf O O Hf O Hf Ra O O Dy O Ra Dy O O", "tags": "100010111110100100110000101010101110111100001000010111000110101000100110121112112212122212122221121221112221121211222221211111121211212222111122111111111", "positions_angstrom": [[10.177, 0.192, 9.705], [2.773, 7.508, 5.982], [5.548, 6.995, 6.786], [3.584, 1.217, 7.727], [4.446, 9.667, 9.329], [3.217, 6.475, 8.492], [10.255, 5.141, 10.516], [2.711, 0.622, 10.356], [4.619, 1.337, 13.296], [4.8, 6.404, 12.44], [8.288, 2.532, 9.06], [2.497, 7.604, 7.581], [3.373, 0.467, 14.005], [8.548, 8.969, 5.824], [0.393, 4.509, 6.56], [9.23, 9.196, 11.523], [6.854, 7.806, 7.298], [10.115, 5.268, 8.924], [3.87, 0.664, 9.236], [3.157, 5.76, 15.574], [9.142, 8.653, 8.394], [6.147, 5.694, 6.024], [2.276, 0.732, 5.594], [8.913, 0.657, 7.361], [1.294, 4.632, 10.879], [10.33, 0.14, 5.217], [4.889, 7.717, 11.607], [8.212, 4.478, 7.268], [8.883, 0.078, 10.68], [4.796, 1.503, 5.444], [9.201, 4.036, 11.081], [2.027, 4.667, 6.514], [2.854, 6.614, 10.042], [8.587, 1.507, 11.476], [4.956, 1.869, 9.674], [0.05, 9.358, 8.815], [5.292, 3.407, 9.46], [3.413, 9.392, 13.477], [4.959, 1.167, 17.735], [1.152, 8.132, 12.427], [6.69, 4.342, 6.725], [7.545, 0.778, 5.101], [4.416, 7.71, 5.83], [2.776, 3.269, 6.104], [6.428, 0.848, 18.374], [5.593, 3.934, 7.867], [2.401, 5.958, 5.546], [9.656, 5.201, 7.376], [9.346, 6.672, 6.765], [9.499, 1.861, 15.531], [8.824, 0.057, 5.829], [2.826, 5.176, 10.845], [10.47, 8.092, 11.35], [0.79, 8.421, 9.926], [1.202, 10.078, 5.922], [2.55, 5.073, 8.002], [4.798, 6.534, 8.146], [9.914, 6.562, 11.218], [4.049, 4.242, 10.23], [6.364, 1.635, 5.858], [6.565, 3.38, 10.688], [6.475, 1.238, 7.44], [8.174, 2.871, 10.637], [3.366, 1.736, 6.211], [7.773, 1.135, 8.423], [0.888, 9.844, 7.512], [4.632, 5.334, 14.942], [8.456, 7.984, 7.09], [6.737, 3.186, 5.613], [5.754, 5.136, 12.368], [7.595, 0.075, 9.654], [1.851, 8.677, 5.328], [2.791, 0.755, 17.462], [4.642, 2.207, 22.474], [7.733, 3.955, 17.164], [8.276, 3.102, 18.895], [1.173, 8.833, 18.75], [2.891, 1.059, 22.898], [4.963, 6.971, 17.449], [1.043, 10.115, 17.12], [2.889, 10.125, 21.37], [6.394, 10.123, 21.368], [3.682, 0.209, 15.646], [4.641, 3.46, 20.892], [4.613, 4.274, 17.305], [6.394, 8.75, 22.838], [9.892, 8.749, 22.85], [8.152, 8.712, 20.887], [6.647, 9.867, 18.986], [2.889, 6.311, 22.899], [6.167, 5.328, 15.458], [4.642, 0.736, 21.083], [9.889, 4.869, 21.374], [8.141, 5.988, 21.079], [6.392, 1.058, 22.897], [2.746, 10.06, 19.139], [8.408, 8.531, 18.628], [4.641, 7.458, 22.47], [5.509, 3.118, 12.843], [1.133, 8.712, 20.887], [8.144, 3.462, 20.89], [9.838, 9.919, 19.182], [7.945, 6.845, 17.435], [9.813, 4.492, 19.193], [1.14, 0.739, 21.081], [2.888, 4.871, 21.377], [4.64, 5.985, 21.084], [4.644, 3.093, 18.901], [6.394, 4.631, 19.273], [6.393, 3.5, 22.845], [2.91, 4.714, 19.258], [8.143, 0.739, 21.078], [8.563, 9.483, 16.898], [10.144, 7.429, 18.481], [1.14, 3.46, 20.894], [2.887, 8.751, 22.838], [6.391, 6.31, 22.897], [8.143, 2.206, 22.472], [6.391, 4.872, 21.374], [6.382, 5.569, 17.482], [4.642, 8.71, 20.887], [4.654, 6.795, 14.053], [6.442, 2.07, 19.46], [3.174, 5.91, 17.626], [0.464, 7.226, 15.478], [2.87, 2.202, 18.971], [9.981, 2.048, 18.581], [8.143, 7.458, 22.47], [9.524, 4.812, 15.31], [9.887, 3.498, 22.848], [9.752, 0.627, 17.106], [1.126, 3.408, 18.663], [1.138, 7.459, 22.471], [1.182, 4.979, 17.3], [9.888, 6.306, 22.899], [9.892, 10.12, 21.372], [9.891, 1.055, 22.899], [1.139, 5.986, 21.083], [8.261, 3.354, 15.344], [7.703, 1.348, 17.497], [4.306, 3.911, 14.236], [10.098, 6.17, 16.807], [2.891, 3.5, 22.85], [1.14, 2.205, 22.476], [1.44, 3.421, 14.548], [3.217, 5.688, 12.333], [1.51, 2.239, 16.937], [3.219, 9.098, 11.027], [1.979, 1.179, 13.822], [5.773, 8.938, 15.644], [2.157, 7.632, 14.275], [2.292, 7.616, 17.718], [7.159, 2.937, 13.748]]}, "structure_after_r2SCAN": {"cell_angstrom": [10.5, 10.5, 28.0], "elements": "O Si Si O O Si Si O O Si O O Si O O O O O Si O O O O O O O O O Si O O Si O O O Si Si O O O Si O O O Si O O Si O O Si Si Si O Si O O O O Si O O Si Si Si O Si Si O O O O Hf Hf O Hf Hf O O O Hf Hf O O O O O O O O O O Hf O O O Hf Hf Hf O O O O O O Hf O Hf O O O O O O O O O Hf Hf Hf O O O Hf O O O Hf O O Hf Hf Hf O O Hf O O Hf O O Hf O Hf Ra O O Dy O Ra Dy O O", "tags": "100010111110100100110000101010101110111100001000010111000110101000100110121112112212122212122221121221112221121211222221211111121211212222111122111111111", "positions_angstrom": [[10.184, 0.205, 9.691], [2.773, 7.508, 5.982], [5.548, 6.995, 6.786], [3.584, 1.217, 7.727], [4.338, 9.75, 9.374], [3.217, 6.475, 8.492], [10.306, 5.153, 10.516], [2.74, 0.897, 10.37], [4.864, 1.774, 13.463], [4.766, 6.625, 12.378], [8.273, 2.532, 9.07], [2.497, 7.604, 7.581], [3.503, 1.06, 14.126], [8.548, 8.969, 5.824], [0.393, 4.509, 6.56], [9.269, 9.229, 11.543], [6.854, 7.806, 7.298], [10.115, 5.268, 8.924], [3.893, 0.78, 9.253], [3.254, 6.412, 15.575], [9.142, 8.653, 8.394], [6.147, 5.694, 6.024], [2.276, 0.732, 5.594], [8.913, 0.657, 7.361], [1.324, 4.627, 10.908], [10.33, 0.14, 5.217], [4.648, 7.906, 11.493], [8.212, 4.478, 7.268], [8.902, 0.104, 10.681], [4.796, 1.503, 5.444], [9.22, 4.073, 11.065], [2.027, 4.667, 6.514], [2.816, 6.58, 10.028], [8.598, 1.532, 11.477], [5.073, 1.894, 9.621], [0.05, 9.358, 8.815], [5.34, 3.448, 9.491], [3.366, 10.006, 13.513], [5.097, 2.266, 17.707], [1.212, 8.279, 12.457], [6.69, 4.342, 6.725], [7.545, 0.778, 5.101], [4.416, 7.71, 5.83], [2.776, 3.269, 6.104], [6.605, 2.04, 18.283], [5.593, 3.934, 7.867], [2.401, 5.958, 5.546], [9.656, 5.201, 7.376], [9.346, 6.672, 6.765], [9.721, 2.951, 15.598], [8.824, 0.057, 5.829], [2.862, 5.173, 10.854], [10.528, 8.134, 11.381], [0.822, 8.475, 9.947], [1.202, 10.078, 5.922], [2.55, 5.073, 8.002], [4.798, 6.534, 8.146], [10.023, 6.589, 11.24], [4.081, 4.261, 10.208], [6.364, 1.635, 5.858], [6.604, 3.47, 10.725], [6.475, 1.238, 7.44], [8.184, 2.906, 10.643], [3.366, 1.736, 6.211], [7.773, 1.135, 8.423], [0.888, 9.844, 7.512], [4.795, 5.92, 15.073], [8.456, 7.984, 7.09], [6.737, 3.186, 5.613], [5.848, 5.464, 12.266], [7.615, 0.074, 9.657], [1.851, 8.677, 5.328], [2.965, 1.635, 17.494], [4.806, 3.3, 22.519], [8.28, 5.43, 17.3], [8.401, 4.296, 18.96], [1.282, 9.791, 18.816], [3.055, 2.151, 22.943], [4.972, 7.889, 17.202], [1.218, 10.987, 17.152], [3.053, 11.217, 21.415], [6.558, 11.216, 21.414], [3.826, 0.793, 15.763], [4.806, 4.553, 20.937], [4.805, 5.238, 17.346], [6.558, 9.843, 22.884], [10.056, 9.842, 22.895], [8.317, 9.805, 20.932], [6.866, 11.066, 18.903], [3.054, 7.404, 22.944], [6.377, 6.027, 15.533], [4.806, 1.828, 21.128], [10.053, 5.962, 21.42], [8.305, 7.081, 21.124], [6.557, 2.151, 22.942], [2.888, 11.045, 19.172], [8.55, 9.713, 18.586], [4.805, 8.55, 22.516], [5.7, 3.587, 13.055], [1.298, 9.804, 20.932], [8.308, 4.555, 20.935], [10.034, 10.99, 19.246], [7.8, 8.182, 17.402], [10.016, 5.591, 19.289], [1.305, 1.832, 21.126], [3.052, 5.964, 21.422], [4.804, 7.078, 21.129], [4.742, 4.104, 18.964], [6.576, 5.737, 19.283], [6.557, 4.592, 22.89], [3.088, 5.678, 19.291], [8.308, 1.831, 21.123], [8.764, 10.746, 16.919], [10.185, 8.468, 18.384], [1.304, 4.553, 20.94], [3.051, 9.844, 22.883], [6.555, 7.403, 22.942], [8.308, 3.298, 22.517], [6.555, 5.964, 21.419], [6.507, 6.656, 17.492], [4.807, 9.803, 20.932], [4.736, 7.168, 13.936], [6.596, 3.16, 19.476], [3.252, 6.772, 17.59], [0.692, 8.03, 15.674], [3.008, 3.169, 18.993], [10.047, 3.122, 18.728], [8.307, 8.55, 22.515], [9.613, 5.775, 15.158], [10.051, 4.59, 22.893], [10.096, 1.779, 17.162], [1.256, 4.336, 18.763], [1.302, 8.551, 22.516], [1.266, 5.811, 17.325], [10.052, 7.399, 22.944], [10.056, 11.212, 21.417], [10.055, 2.147, 22.944], [1.303, 7.079, 21.128], [8.351, 4.344, 15.512], [7.788, 2.74, 17.367], [4.574, 4.425, 14.489], [10.153, 6.974, 16.892], [3.055, 4.593, 22.895], [1.305, 3.297, 22.522], [1.493, 4.23, 14.534], [3.303, 5.676, 12.328], [1.509, 3.022, 17.076], [3.098, 9.385, 11.11], [2.211, 1.942, 13.96], [6.181, 9.882, 15.645], [2.318, 8.248, 14.344], [2.436, 8.402, 18.139], [7.362, 3.553, 13.948]]}, "notes_on_the_results": {"known_limit": "Where our DFT code holds a lanthanide's 4f shell in the core, it uses pslibrary's PAW files with an added f projector. That projector was set by agreement with VASP, so a repeat in VASP isn't wholly independent. "}, "run_times": ["melt and quench of 2 cells with the learned potential PET-MAD, 64 runs (153 atoms): 2,595 to 5,361 s each on 4 vCPUs (AMD EPYC, Intel Xeon).", "r²SCAN relaxation in our DFT code, 128 runs (153 atoms): 208 to 2,687 s each on 16 vCPUs (AMD EPYC, Intel Xeon).", "HSE06 single point in our DFT code, 4 runs (153 atoms): 413 to 945 s each on 16 vCPUs (AMD EPYC, Intel Xeon)."]}